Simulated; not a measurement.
{"formula": "Zr5Ru6In", "space_group": "Immm", "property": "Mössbauer parameters", "of": {"nucleus": "99Ru"}, "method": {"name": "r²SCAN", "program": "dft", "known_error": "In our tests its isomer shifts missed 11 measured ones by 0.06 mm/s on average, of a range of 1.9."}, "notes": ["The parameters are for atoms at rest. Velocities are for the γ ray of 89.4 keV. The coupling is eQVzz, for the excited level's tabulated quadrupole moment Q of +231 mb (Stone, IAEA, INDC(NDS)-0833, 2021). A site's number counts its element's sites in the structure's order.", "The isomer shift is against Ru metal, from the density at the nucleus by a straight line that is fitted to the measured shifts of 11 sites. Four of those are complex ions, which we calculated in salts of our own choice. We haven't compared this nucleus's calculated couplings with measured ones.", "Spin–orbit coupling is left out, which can move the gradients at and beside In. In our tests it moved some heavy elements' by next to nothing, and Bi's in Bi₂Se₃ by over half."], "values": {"sites": {"Ru1": {"isomer_shift_mm_per_s": -0.24, "quadrupole_coupling_mm_per_s": 0.26, "Vzz_1e21_V_per_m2": 3.34, "asymmetry": 0.47, "Vzz_axis": "along c"}, "Ru2": {"isomer_shift_mm_per_s": -0.16, "quadrupole_coupling_mm_per_s": -0.17, "Vzz_1e21_V_per_m2": -2.19, "asymmetry": 0.34, "Vzz_axis": "along its bonds to In and Zr"}}, "mean_isomer_shift_mm_per_s": -0.19}, "structure": {"cell": {"a": 4.587, "b": 6.517, "c": 13.755}, "sites": [["Zr", "2a", 0, 0, 0], ["Zr", "4i", 0, 0, 0.3409], ["Zr", "4j", 0.5, 0, 0.169], ["Ru", "4h", 0, 0.2601, 0.5], ["Ru", "8l", 0, 0.2456, 0.1694], ["In", "2d", 0.5, 0, 0.5]], "relaxed_in": "r²SCAN", "starting_structure": "a guess, made by putting other elements into a known structure and scaling its cell"}, "ground_state": {"method": "r²SCAN", "program": "dft", "energy_above_hull_meV_per_atom": 0, "magnetic_order": "none"}, "notes_on_the_results": {"notes": ["By Löwdin's projections, Ru1's d orbitals hold 7.49 electrons, and dxy + dx²−y² − (dxz + dyz)/2 − dz² is +0.04, with z along the axis of Vzz; Ru2's d orbitals hold 7.45 electrons, and dxy + dx²−y² − (dxz + dyz)/2 − dz² is −0.02, with z along the axis of Vzz. These counts move charge from anions to cations, so they compare only between sites with like neighbours, and to about 0.03 electron. A positive imbalance makes Vzz more positive, but uneven p orbitals, which aren't counted, often outweigh it."]}, "run_times": {"this_property": ["r²SCAN single point with electric field gradients, 2 runs (12 atoms): 9 s (480 k-points) and 35 s (960 k-points) on 16 vCPUs.", "r²SCAN single point (12 atoms, 480 k-points): 13 s on 16 vCPUs (AMD EPYC).", "Together these used 15 vCPU-minutes."]}}